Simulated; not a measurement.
{"formula": "K3Ca2UTe6", "space_group": "C2/m", "property": "refractive index and optical absorption", "method": {"name": "r²SCAN+rVV10 by independent particles, moved to HSE06's gap, without excitons, local fields, phonons or spin–orbit coupling", "program": "dft", "known_error": "We have no test on magnets, and in our tests on 54 other crystals with direct gaps over 1.2 eV, it missed the refractive index measured below the gap by 3% on average."}, "notes": ["Spin–orbit coupling, which is left out, splits a partly filled f shell, and may change the gap and this spectrum markedly.", "The onsets share the error of HSE06's gap. We have no test on such magnets, and in our tests on four magnetic dioxides of actinides HSE06 missed the measured gap by 0.3 eV on average.", "The remaining notes are on the crystal's structure and ground state.", "A partly filled 5f shell has several states in r²SCAN, and a calculation can end in one that is up to 0.1 eV per atom above the lowest, with another gap and another ranking of the magnetic orders.", "The ground state's moments on uranium are the spins alone, without the orbital moments that spin–orbit coupling brings. The real moments on uranium, and their order, may be quite different, or they may vanish.", "With moments on an open 5f shell, the gap in r²SCAN+rVV10 was typically one to two thirds of HSE06's in our tests, both without spin–orbit coupling, which may narrow them.", "With spin–orbit coupling a gap in r²SCAN+rVV10 is usually too narrow, so it needn't be nearer the real one than the gap without.", "r²SCAN+rVV10 can choose the wrong magnetic order, or give one to a crystal that really has none."], "caution": "Some of these results are doubtful; see the notes after them.", "structure": {"cell": {"a": 7.841, "b": 13.574, "c": 8.473, "beta": 107.95}, "sites": [["K", "2a", 0, 0, 0], ["K", "4g", 0, 0.3279, 0], ["Ca", "4h", 0, 0.1659, 0.5], ["U", "2d", 0, 0.5, 0.5], ["Te", "4i", 0.2556, 0, 0.7133], ["Te", "8j", 0.2289, 0.3414, 0.7116]], "relaxed_in": "r²SCAN+rVV10", "starting_structure": "a calculated one from the Alexandria database"}, "values": {"refractive_index_at_long_wavelengths": 2.52, "electronic_permittivity": 6.37, "refractive_index_at_589_nm": 2.48, "refractive_index_at_589_nm_by_polarisation": {"along b": 2.34, "at 49° from c": 2.44, "at 31° from a": 2.67}, "birefringence_at_long_wavelengths": 0.167, "birefringence_at_589_nm": 0.323, "abbe_number": null, "onset_of_direct_absorption_at_1_per_μm_eV": 1.64, "onset_above_band_gap_eV": 0.06, "onset_of_direct_absorption_at_10_per_μm_eV": 1.77, "direct_absorption_at_589_nm_per_μm": 9.7, "efficiency_of_an_ideal_solar_cell_0.5_μm_thick_by_direct_absorption_percent": 28.5}, "ground_state": {"method": "r²SCAN+rVV10", "program": "dft", "energy_above_hull_meV_per_atom": 0, "magnetic_order": "antiferromagnetic"}, "notes_on_the_results": {"notes": ["Every transition is moved up by 0.47 eV, which makes the least direct gap 1.62 eV, as in HSE06. The band gap in HSE06 is 1.58 eV, and without phonons nothing is absorbed between the two.", "The transition across r²SCAN+rVV10's least direct gap is weak: its Kane energy 2|p|²/m is 0.08 eV, as a mean over polarisations. The first transition at that point whose mean Kane energy is 1 eV or more lies 2.48 eV higher.", "The polarisations' onsets lie close together: their spread, from where one reaches 1 per μm to where all do, is 0.06 eV.", "Up to 9 eV, the mean ε₂, smoothed by 0.1 eV, has peaks of 4.6 at 1.9 eV, 4.2 at 3.0 eV, 7.0 at 4.2 eV and 7.6 at 6.2 eV.", "Light of 589 nm lies above the direct gap, so the index there is the real part of a complex one, which we haven't tested and which can change fast with the wavelength. The mean index rises by 0.3909 from 656 to 486 nm, for an Abbe number of 3.8, which doesn't count, since the crystal absorbs at or near those wavelengths.", "Sunlight (AM1.5G) offers 26.1 mA/cm² above the band gap of 1.58 eV, of which a film 500 nm thick on a mirror, with no reflection at its front, absorbs 24.2. With only the radiative loss of a perfect absorber with that gap, a film's efficiency would be 28.5%.", "In a magnet one shift for all transitions is crude, and those within an ion's own shell, which colour many such crystals, are missing. With uranium, spin–orbit coupling could lower the edge by anything from almost nothing to about 1.2 eV, and no value from this spectrum is corrected for that. If p, d or f levels of uranium and Te form a band edge, spin–orbit coupling mixes them, which can brighten a weak or forbidden transition, though not one that parity forbids. r²SCAN+rVV10 misplaces the f levels of uranium, so the transitions from or to them are unreliable.", "The remaining notes are on the crystal's structure and ground state.", "The ground state's band edges weren't searched for again with spin–orbit coupling, so its gap with that may be too wide."]}, "run_times": {"this_property": ["HSE06 single point with band energies, 2 runs (24 atoms, 8 k-points, bands at 6 k-points, spin-polarised): 15 to 20 min each on 32 vCPUs (Intel Xeon).", "PBEsol+U single point, 2 runs (24 atoms, 4 k-points, spin-polarised): 47 s to 6.9 min each on 4 vCPUs (Intel Xeon).", "PBEsol+U search for the lowest filling of the orbitals (24 atoms, 4 k-points, spin-polarised, light settings): 7.6 min on 16 vCPUs (Intel Xeon).", "r²SCAN+rVV10 single point with independent-particle optics, 2 runs (24 atoms, 60 k-points, spin-polarised): 3.0 min (1 k-point for the optics, 85 empty bands) and 98 min (189 empty bands, k·p interpolation between the k-points) on 16 vCPUs (Intel Xeon).", "Together these used 48 vCPU-hours."]}}